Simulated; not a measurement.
{"formula": "ScPt3", "space_group": "Pm-3m", "property": "Raman spectrum", "method": {"name": "harmonic modes at Γ, from force constants by perturbation theory in r²SCAN", "program": "The DFT code, with our own scripts for the modes and their symmetries", "known_error": "In our tests on 8 metals, half of 23 measured Raman lines were met within 2.1%, but three were 13 to 15% off."}, "notes": ["The k-points can move a metal's low modes far: in our tests a denser mesh raised one by half in one metal, and made a large imaginary one real in another.", "The values leave out spin–orbit coupling."], "structure": {"cell": {"a": 3.978}, "sites": [["Sc", "1a", 0, 0, 0], ["Pt", "3c", 0, 0.5, 0.5]], "relaxed_in": "r²SCAN", "starting_structure": "a measured one from the Crystallography Open Database"}, "values": {"lines_allowed_by_symmetry": 0, "strongest_line_cm-1": null, "strongest_line_percent_of_area": null, "strongest_line_efficiency_1e-9_per_cm_per_sr": 0, "total_efficiency_1e-9_per_cm_per_sr": 0, "lines": [], "optical_modes_by_where_symmetry_allows_them": {"infrared": "2T1u", "neither Raman nor infrared": "T2u"}}, "ground_state": {"method": "r²SCAN", "program": "dft", "energy_above_hull_meV_per_atom": 0, "magnetic_order": "none"}, "notes_on_the_results": {"notes": ["There is no first-order Raman line. Weaker scattering by pairs of phonons isn't calculated.", "A separate calculation of its harmonic spectrum, by frozen waves, found no imaginary mode at its own wavevectors."]}, "run_times": {"this_property": ["r²SCAN DFPT Γ-point phonons with their ground state (4 atoms, 3,456 k-points): 3.6 min on 16 vCPUs (AMD EPYC)."]}}